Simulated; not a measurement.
{"formula": "AlVO4", "space_group": "I-4", "property": "point defect", "of": {"defect": "interstitial Al"}, "method": {"name": "r²SCAN supercell at one k-point, searched from several starting structures in PBEsol, corrected for its size, and set against HSE06's band edges", "program": "VASP 6.6.1, with our DFT code for the band edges and the permittivity, and pydefect 0.10.1 for the correction"}, "notes": ["Charges from +3 to +1 were calculated, in a supercell of 48 atoms whose images lie 11.1 Å apart. There, at one mean-value k-point, away from Γ, VASP relaxed four defect structures with PBEsol, and then, with r²SCAN, the best at each charge that the defect held. A relaxation stops, often at its first step in the second functional, once it is predicted to gain under 4 meV more in the first or 8 meV in the second, and that gain is counted. One that runs out of steps may have up to 50 meV left. The size correction (after Kumagai and Oba) uses a static permittivity of 4.4 to 4.5 by axis.", "Only its likeliest places were calculated, so a lower one may have been missed.", "The remaining notes are on the crystal's structure and ground state.", "In our tests on thirteen oxides of pentavalent V, the gap in r²SCAN was from 13% narrower than the measured one to 30% wider, and more often wider."], "caution": "Some of these results are doubtful; see the notes after them.", "structure": {"cell": {"a": 5.547, "c": 7.937}, "sites": [["Al", "2a", 0, 0, 0], ["V", "2c", 0, 0.5, 0.25], ["O", "8g", 0.0438, 0.2536, 0.1267]], "relaxed_in": "r²SCAN", "starting_structure": "a calculated one from the Open Quantum Materials Database"}, "values": {"stable_charges": null, "transition_levels": null, "formation_energy_with_fermi_level_at_valence_band_top_eV": null, "formation_energy_with_fermi_level_in_mid_gap_eV": null}, "ground_state": {"method": "r²SCAN", "program": "our DFT code", "energy_above_hull_meV_per_atom": 40, "magnetic_order": "none"}, "notes_on_the_results": {"notes": ["The band edges are HSE06's, by our DFT code, 5.0 eV apart. Aligned by the mean electrostatic potential, HSE06's valence-band top lies 0.74 eV below r²SCAN's, and its conduction-band bottom 0.50 eV above r²SCAN's, whose gap is 3.78 eV with the supercell's settings. Unless it is said below, a deep level stays put while those edges move, so its depth changes by that edge's shift.", "The defect's levels aren't settled, since at a charge of +3 and +1 the whole cell rearranged. Started from the same rearrangement, the perfect supercell gains nothing that matters in PBEsol, so the rearrangement is the defect's own, and reaches too far for this cell.", "These further numbers aren't settled. States at a charge of +3 and +1 aren't counted, since the whole cell rearranged. If they are counted, then by r²SCAN's own states, at +3 and +1, (+3/+1) lies 1.86 eV above the valence-band top. The formation energy in mid-gap is then 5.91 eV, under the conditions of growth that favour the defect most.", "The remaining notes are on the crystal's structure and ground state.", "The crystal's relaxation moved far from the starting structure.", "The crystal lies 40 meV per atom above another structure of this formula, one from the Materials Project in space group P-1."], "on_the_method": {"known_error": "This sort of defect wasn't checked systematically, but donors' levels deeper than 0.1 eV were 0.4 eV from measured ones on average, and anion vacancies' 0.6 eV; formation energies were 0.5 eV off for Schottky and Frenkel pairs, nearly all in halides, and a like calculation of neutral oxygen vacancies was 0.8 eV off."}}, "run_times": {"this_property": ["Our DFT code, r²SCAN single point (6 atoms, 4×4×4 k-mesh): 5 s on 4 vCPUs (AMD EPYC).", "Our DFT code, HSE06 single point with band energies (6 atoms, 4×4×4 k-mesh, bands at 1 k-point): 13 s on 16 vCPUs (AMD EPYC).", "Our DFT code, r²SCAN single point with band energies (6 atoms, 6×6×6 k-mesh, bands at 4 k-points): 6 s on 4 vCPUs (AMD EPYC).", "Our DFT code, r²SCAN DFPT Γ-point phonons, permittivity and Born charges with their ground state (6 atoms, 4×4×4 k-mesh, further k-points of its own for the field's response): 20 s on 4 vCPUs (AMD EPYC).", "pydefect, finite-size charge corrections, 6 runs: 2 s each on 4 vCPUs (AMD EPYC), summing to 12 s.", "Its runs, timed or not, include those on the perfect crystal, and any on an element, but not those behind its hull of competing phases."]}}